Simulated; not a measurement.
{"formula": "Sr2GaSbO6", "space_group": "I4/m", "property": "point defect", "of": {"defect": "interstitial H"}, "method": {"name": "r²SCAN supercell at one k-point, searched from several starting structures in PBEsol, corrected for its size, and set against HSE06's band edges", "program": "VASP 6.6.1, with our DFT code for the band edges and the permittivity, and pydefect 0.10.1 for the correction", "known_error": "Hydrogen's levels were 0.07 eV from measured ones on average in eight semiconductors, though in wide gaps it came out deep where a shallow state is also seen; formation energies were 0.5 eV off for Schottky and Frenkel pairs, nearly all in halides, and a like calculation of neutral oxygen vacancies was 0.8 eV off."}, "notes": ["Charges from +1 to −1 were calculated, in a supercell of 60 atoms whose images lie 9.6 Å apart. There, at one mean-value k-point, away from Γ, VASP relaxed eleven defect structures with PBEsol, and then, with r²SCAN, the best at each charge that the defect held. A relaxation stops, often at its first step in the second functional, once it is predicted to gain under 4 meV more in the first or 8 meV in the second, and that gain is counted. One that runs out of steps may have up to 50 meV left. The size correction (after Kumagai and Oba) uses a static permittivity of 17.3 to 17.6 by axis.", "Only its likeliest places were calculated, so a lower one may have been missed. Only the nearest neighbours are listed, so longer bonds may be left out. HSE06 often makes so wide a gap too narrow, by a few tenths of an eV or, in the widest, by over 2 eV, so levels may lie further from one edge or both than is given, and one just inside the true gap may be missed. The edges' error also passes into the formation energies of charged states, and of those with a shallow or localised carrier.", "The remaining notes are on the crystal's structure and ground state.", "The gap in r²SCAN is typically 20 to 30% too narrow, by our tests."], "values": {"host_band_gap_eV": 3.23, "stable_charges": [1, 0], "transition_levels": [{"charges": "+1/0", "above_valence_band_eV": 3.22, "below_conduction_band_eV": 0.01, "kind": "shallow donor"}], "formation_energy_with_fermi_level_at_valence_band_top_eV": {"+1": -1.3, "0": 1.92}, "formation_energy_with_fermi_level_in_mid_gap_eV": 0.32, "growth_for_these_energies": {"favours_the_defect": "most", "chemical_potentials_from_elements_at_0_K_eV": {"H": -0.71}, "in_equilibrium_with": ["H₂ gas at 1000 K and 1 bar"]}}, "structure": {"cell": {"a": 5.535, "c": 7.961}, "sites": [["Sr", "4d", 0, 0.5, 0.25], ["Ga", "2a", 0, 0, 0], ["Sb", "2b", 0, 0, 0.5], ["O", "4e", 0, 0, 0.2513], ["O", "8h", 0.2151, 0.2847, 0]], "relaxed_in": "r²SCAN", "starting_structure": "a calculated one from the Materials Project"}, "ground_state": {"method": "r²SCAN", "program": "our DFT code", "energy_above_hull_meV_per_atom": 0, "magnetic_order": "none"}, "notes_on_the_results": {"notes": ["Aligned by the mean electrostatic potential, HSE06's valence-band top lies 0.84 eV below r²SCAN's, and its conduction-band bottom 0.22 eV above r²SCAN's, whose gap is 2.18 eV with the supercell's settings. These values leave out spin–orbit coupling, which hardly changes the ground state's gap. Unless it is said below, a deep level stays put while those edges move, so its depth changes by that edge's shift.", "The level (+1/0) is shallow: no deeper state of its electron was found by a search that began in PBEsol, and a hydrogen-like model with a calculated band mass of 0.3 free-electron masses binds it by roughly 0.013 eV.", "At a charge of +1, it has 1 O at 0.98 Å.", "H₂ is taken as no richer than at 1000 K and 1 bar, and all else is at 0 K. Steam and hydrogen's other gaseous compounds are counted only as solids at 0 K, so in a crystal that hydrogen reduces easily the true formation energy is higher. With the Fermi level less than 1.30 eV above the valence-band top its energy is below zero, so it would form until it had pushed the Fermi level back."]}, "run_times": {"this_property": ["Our DFT code, HSE06 single point with band energies (10 atoms, 4×4×4 k-mesh, bands at 2 k-points): 12 s on 16 vCPUs (AMD EPYC).", "Our DFT code, r²SCAN single point with band energies (10 atoms, 6×6×6 k-mesh, bands at 4 k-points): 12 s on 4 vCPUs (Intel Xeon Platinum 8259CL).", "Our DFT code, r²SCAN DFPT Γ-point phonons, permittivity and Born charges with their ground state (10 atoms, 5×5×5 k-mesh, further k-points of its own for the field's response): 45 s on 4 vCPUs (AMD EPYC 9R45).", "pydefect, finite-size charge corrections, 11 runs: 2 s each on 4 vCPUs (Intel Xeon), summing to 22 s.", "Its runs, timed or not, include those on the perfect crystal, and any on an element, but not those behind its hull of competing phases."]}}